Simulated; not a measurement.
{"property": "core-level binding energies and their shifts (XPS)", "surface": "amorphous Al₂O₃ with 7.2 OH per nm²", "species": "EtNH2 (ethylamine), adsorbed whole. Its N is bonded to 1 Al of the surface.", "structure_from": "r²SCAN+rVV10 in our DFT code relaxed it, after a search with a learned potential. It's the lowest structure found in which the adsorbate stays whole, and its reactions, which may lead lower, weren't searched for. In that functional it lies at -1.48 eV from the clean slab and the free adsorbate.", "series": ["Core levels after adsorption of ammonia and the primary amines, RNH2, on amorphous Al₂O₃ with 7.2 OH per nm², changing the group R", "Core levels after adsorption of ethyl compounds, EtX, on amorphous Al₂O₃ with 7.2 OH per nm², changing the head group X", "Core levels after adsorption of EtNH2 on hydroxylated amorphous oxides, changing the oxide"], "slab": "The slab was cut from a glass that the learned potential PET-MAD-S 1.6 quenched from the melt, and that r²SCAN+rVV10 relaxed to zero stress. Its lower part is held, and carries three split water molecules. That potential placed the water, and annealed the slab, and r²SCAN+rVV10 then chose among several forms. Here its cell has 36 Al, 61 O, 21 H, 2 C and N in all, on 1.11 nm², which makes 0.90 of the added species per nm². This is one patch of 1.1 nm² of one glass, whose sites differ from each other and from other patches'. The clean face is metastable, as a rearranged form of a slab of 111 atoms lies about 1.0 eV lower in r²SCAN+rVV10.", "definition": "A binding energy is the energy that takes one electron out of that atom's core shell, with the other electrons relaxed and the nuclei held, as in the main line of an X-ray photoelectron spectrum (XPS). It counts from the clean face's vacuum level, with the substrate's own lines held where they are on the clean face, as spectra are aligned in practice. A measured spectrum counts from the sample's Fermi level, and so lies several eV lower, so it's the distances between the lines here, the substrate's included, that compare with one. A shift is this line less the other, so that a positive one is a higher binding energy. Its initial-state part is the change in the depth of the shell's Kohn–Sham level without a hole, and its final-state part is the rest, which is negative where the hole is better screened. Satellites, multiplets and vibrations are left out.", "method": "Plane-wave PAW DFT in VASP 6.6.1, in r²SCAN, HSE06 and PBEsol, all on that one structure, with a cutoff of 450 eV, real-space projectors, Gaussian smearing of 0.05 eV, the Γ point, and the Coulomb kernel cut off across the vacuum. The PAW files are Al_GW, O, H, C and N_GW. Each energy is the difference of two self-consistent total energies, with and without the hole (ΔSCF). The hole is spherical and has no spin, and the rest of the core is frozen. The runs have no spin. The electron leaves the slab. Our own classical correction turns the thin slab, with a hole in every cell, into a thick solid with one hole. It treats the hole as a charge in a layered dielectric (after Komsa and Pasquarello, Phys. Rev. Lett. 110, 095505, 2013), whose permittivity is the slab's own answer to a field in r²SCAN. With a hole the bands' fillings are held, with few or no empty bands, so VASP's warnings of too few bands and of their order are expected. The energy is minimised until a step gains under 3 meV, or for at most 16 steps (twice, if those still gain over 30), in PBEsol from the ground state's orbitals, and then in each other functional from the last one's. That aims at the state which grows out of the ground state, though where the hole pulls an empty level down, electrons can drift into it. Charges are Bader's, from critic2, and count the hole's own. They're only a rough guide to a shift, since a hole makes its atom's basin swell, and the border between two atoms of one element moves easily. So a species' gain of Bader electrons overstates what the hole draws from the slab, most of all where its atom is bonded to the surface. A bond here is a distance within about 0.4 Å of the sum of two covalent radii.", "scale": "The calculation gives only differences, so each functional is made to match one measured line of each element, which no shift depends on: N 1s at 405.52 eV in NH3 gas (as given by Jana and Herbert, 2023); C 1s at 290.84 eV in CH4 gas (as given by Wang and Chong, 2025); Al 2p3/2 at 72.7 eV from the Fermi level in aluminium (as given by Preobrajenski et al., 2021), with HSE06 made to match r²SCAN on AlCl3 gas instead; O 1s at 539.9 eV in H2O gas (as given by Ozaki et al., 2016). ", "known_errors": "Our lab check was on OH, water and small molecules on oxides, half of them on TiO₂. r²SCAN missed 14 measured shifts between two lines of one element in one sample by 0.30 eV on average, or 11% of their mean size (HSE06 by 0.31 eV and PBEsol by 0.29 eV), and by 1.1 at most, and had the right sign in 14 of the 14 of 0.2 eV or more. It missed 4 distances between lines of unlike elements by 0.34 eV on average, or 0.16% (HSE06 by 0.26 eV and PBEsol by 0.53 eV), and by 0.5 at most. That met our own marks. The scale of Al is set in a metallic crystal, and carries over to other materials less well. On such scales r²SCAN's binding energies of gases were off from measurements by -0.1 to +0.1 eV for Sn, -1.2 to -0.3 eV for Ti, -1.1 to -0.3 eV for Cr, +0.3 to +0.4 eV for Fe and +0.2 to +0.9 eV for Co (at most 0.3%), and no other element was tested. A distance between such a line and another element's has that error too, and shifts between like compounds should be surer. On the molecules by which we chose the PAW files, r²SCAN's shifts differed on average from those of all-electron PySCF, whose whole core relaxes, by 0.04 eV for N (1%; 8 molecules; 0.02 eV in the final-state part alone), 0.05 eV for C (1%; 10 molecules; 0.03 eV in the final-state part alone), 0.15 eV for Al (6%; 6 molecules; 0.09 eV in the final-state part alone) and 0.03 eV for O (2%; 8 molecules; 0.05 eV in the final-state part alone). In tests on a few insulators and semiconductors, a line moved by 0.03 eV on average and 0.16 at most with the holes twice as far apart, at the same coverage (21 holes, in PBEsol); by 0.03 eV on average and 0.10 at most with a thicker slab (9 holes, in PBEsol); by 0.01 eV on average and 0.08 at most with a finer k-mesh (15 holes, in PBEsol); by 0.03 eV on average and 0.13 at most with a cutoff of 600 eV and exact projectors (9 holes, in r²SCAN). Between our thin slabs of one compound, the distance of the substrate's own lines from each other varies by up to about 0.4 eV (0.7 in SrTiO₃). No shift of a surface species from a free molecule was checked against measurements, and such a one also has the error of the face's vacuum level. The lines are for this coverage, and include the field of the species in the other cells. In three PBEsol tests outside metals, a quarter of the coverage moved a line by 0.14 to 0.37 eV, or 14 to 27% of the species' change to the vacuum level. A line also depends on its structure: bonds 0.02 Å shorter moved one molecule's Hf 4f by 0.22 eV.", "substrate": {"about": "Its own lines are of a hole on one atom near the clean slab's middle, which is only 5 Å under its outermost atoms, moved by their initial-state shifts to the mean of that element's atoms there.", "binding_energy_eV": {"Al 2p3/2": {"r²SCAN": 79.2, "HSE06": 79.16, "PBEsol": 78.93}, "O 1s": {"r²SCAN": 536.03, "HSE06": 535.99, "PBEsol": 536.04}}, "standard_deviation_of_those_atoms'_levels_in_r²SCAN_eV": {"Al": 0.38, "O": 0.44}, "electronic_permittivity_in_the_slab's_middle_in_r²SCAN": 2.8, "change_of_the_vacuum_level_from_the_clean_face's_in_r²SCAN_eV": -0.78}, "lines": [{"line": "N 1s", "atom": "N1", "which_is": "N in EtNH2, bonded to 2 H and C, and to Al of the surface", "atoms_like_it_with_itself": 1, "bond_lengths_ang": {"H": [1.02, 1.02], "C": [1.49], "surface Al": [2.03]}, "height_over_the_clean_face's_outermost_heavy_atom_ang": 0.0, "binding_energy_eV": {"r²SCAN": 405.99, "HSE06": 406.07, "PBEsol": 405.95}, "shifts": [{"from": "free EtNH2's N bonded to 2 H and C", "eV": {"r²SCAN": 1.13, "HSE06": 1.18, "PBEsol": 1.04}, "initial-state_part_in_r²SCAN_eV": 2.29, "final-state_part_in_r²SCAN_eV": -1.16}], "in_r²SCAN": {"bader_charge_without_and_with_the_hole_e": [-1.3, -1.27], "species'_gain_of_bader_electrons_with_the_hole": 0.11, "correction_for_the_hole's_images_already_included_eV": 3.02}}, {"line": "C 1s", "atom": "C2", "which_is": "C in EtNH2, bonded to 2 H, N and C", "atoms_like_it_with_itself": 1, "bond_lengths_ang": {"H": [1.09, 1.09], "N": [1.49], "C": [1.52]}, "height_over_the_clean_face's_outermost_heavy_atom_ang": 0.6, "binding_energy_eV": {"r²SCAN": 291.71, "HSE06": 291.77, "PBEsol": 291.65}, "shifts": [{"from": "free EtNH2's C bonded to 2 H, N and C", "eV": {"r²SCAN": 0.2, "HSE06": 0.23, "PBEsol": 0.1}, "initial-state_part_in_r²SCAN_eV": 1.22, "final-state_part_in_r²SCAN_eV": -1.02}], "in_r²SCAN": {"bader_charge_without_and_with_the_hole_e": [0.36, -0.76], "species'_gain_of_bader_electrons_with_the_hole": 0.09, "correction_for_the_hole's_images_already_included_eV": 3.1}}, {"line": "C 1s", "atom": "C3", "which_is": "C in EtNH2, bonded to 3 H and C", "atoms_like_it_with_itself": 1, "bond_lengths_ang": {"H": [1.09, 1.09, 1.09], "C": [1.52]}, "height_over_the_clean_face's_outermost_heavy_atom_ang": 2.0, "binding_energy_eV": {"r²SCAN": 291.05, "HSE06": 291.09, "PBEsol": 291.01}, "shifts": [{"from": "free EtNH2's C bonded to 3 H and C", "eV": {"r²SCAN": 0.45, "HSE06": 0.48, "PBEsol": 0.37}, "initial-state_part_in_r²SCAN_eV": 1.22, "final-state_part_in_r²SCAN_eV": -0.77}], "in_r²SCAN": {"bader_charge_without_and_with_the_hole_e": [0.08, -1.11], "species'_gain_of_bader_electrons_with_the_hole": 0.07, "correction_for_the_hole's_images_already_included_eV": 3.29}}, {"line": "Al 2p3/2", "atom": "Al4", "which_is": "surface Al bonded to 5 O, and to N of the species", "atoms_like_it_with_itself": 1, "bond_lengths_ang": {"O": [1.83, 1.89, 1.9, 1.95, 2.11], "species N": [2.03]}, "height_over_the_clean_face's_outermost_heavy_atom_ang": -1.9, "binding_energy_eV": {"r²SCAN": 79.71, "HSE06": 79.68, "PBEsol": 79.41}, "shifts": [{"from": "the substrate's own line", "eV": {"r²SCAN": 0.51, "HSE06": 0.52, "PBEsol": 0.48}, "initial-state_part_in_r²SCAN_eV": 0.42, "final-state_part_in_r²SCAN_eV": 0.09}], "in_r²SCAN": {"bader_charge_without_and_with_the_hole_e": [2.51, 2.94], "correction_for_the_hole's_images_already_included_eV": 2.75}}], "agreement_of_the_functionals": {"shifts_whose_sign_they_agree_on": 3, "shifts_whose_sign_they_disagree_on": 0, "other_shifts_within_0.1_eV_of_zero_in_one_or_more": 1, "their_mean_span": "0.11 eV, or 18% of the shifts' mean size"}, "clean_face's_top_atoms'_binding_energies_in_r²SCAN_eV": ["Al bonded to 5 O, 1.4 Å deep: 79.40", "Al bonded to 5 O, 3.2 Å deep: 79.84", "Al bonded to 6 O, 2.8 Å deep: 79.67", "Al bonded to 4 O, 3.0 Å deep: 79.31"], "structure": {"about": "In Å, with z along the outward normal. The atoms with lines are numbered, and the rest of the species and the slab's nearest atoms follow.", "cell_ang": [[10.363, 0.0, 0.0], [-0.074, 10.699, 0.0], [0.0, 0.0, 24.0]], "atoms": ["N1 0.00 0.00 0.00", "C2 -0.76 1.15 0.55", "C3 -1.10 0.99 2.02", "Al4 0.61 0.10 -1.93", "H -0.20 0.90 2.63", "H -1.65 1.86 2.37", "H -1.71 0.11 2.19", "H -1.66 1.27 -0.05", "H -0.16 2.05 0.38", "H -0.56 -0.84 0.09", "H 0.85 -0.15 0.55", "O 1.66 -1.40 -1.90", "O 1.97 1.28 -1.36", "O -0.97 -0.85 -2.41", "O -0.51 1.61 -2.46", "O 1.61 0.40 -3.77", "H 1.70 2.14 -0.98", "O 1.48 3.90 -0.48", "H -4.09 2.28 -0.04", "Al -1.84 0.59 -2.99", "Al 2.60 -1.18 -3.49", "Al 2.97 1.47 -2.88", "O -3.93 3.03 -0.61", "O -3.49 1.01 -2.43", "H -0.05 -3.79 -0.33", "H 2.07 4.20 0.23", "Al -0.96 -2.20 -3.54", "Al 0.08 2.94 -3.43", "O 0.69 -2.41 -4.10", "O 3.92 -0.05 -2.78", "O 1.83 3.11 -3.34", "O 0.63 -4.00 -0.97", "Al 2.20 -3.04 -1.45"]}, "run_times": ["the ground state of a slab in VASP, in PBEsol and then r²SCAN and then HSE06, with its answer to a field (121 atoms): 763 s on 16 vCPUs (AMD EPYC).", "a core hole of a slab in VASP, in PBEsol and then r²SCAN and then HSE06, 4 runs (121 atoms): 350 to 708 s each on 16 vCPUs (AMD EPYC, Intel Xeon)."]}